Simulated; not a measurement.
{"formula": "Sc6Rh2Ga", "space_group": "Immm", "property": "orbital make-up of the electronic states", "method": {"name": "r²SCAN, with Löwdin's projections of the states", "program": "our DFT code", "known_error": "In our tests on 61 crystals, our DFT code and VASP agreed within 0.05 eV on a centre and 1 point on a share nine times in ten, but another choice of orbitals often changes a share by 10 to 60% of itself, and typically moves a centre by 0.1 eV, or by 0.3 for an early metal's d and 0.7 for a metal's p."}, "notes": ["Our DFT code projects the states on free atoms' orbitals, made orthogonal by Löwdin's method, and our own script averages over energy, so counts and shares are approximate.", "A shell's centre is the mean energy of the middle 80% of its filled states, over all its element's atoms, and its marks are the means around their 10% and 90% points. Its count includes its share of the bonds, so a formally empty shell has one too.", "Energies are from the Fermi level, and states are counted down to −12 eV, or −17 for Sc 3d, Ga 4s and Ga 4p. A shell may have gaps between its marks, so its centre is a mean and needn't be a level. Weight in a distant band can pull a mark far out, and the centre too.", "Densities of states are of both spins, and are converged to about 5%, except beside narrow peaks and in dips. Those at the Fermi level are averaged over about 0.1 eV, so beside a steep edge they take in its tail.", "The rest of the states lies in shells that aren't named, such as most elements' outer s, or in no orbital, as between the atoms. Most metals' empty p shells aren't projected on, so their neighbours' counts and shares take in part of that weight.", "The d shell of Sc is wide enough to take in part of the neighbours' states, so its weight in the filled states and at the Fermi level can be too high."], "structure": {"cell": {"a": 8.755, "b": 8.822, "c": 9.53}, "sites": [["Sc", "8l", 0, 0.302, 0.24], ["Sc", "8m", 0.2012, 0, 0.1698], ["Sc", "8n", 0.282, 0.3195, 0], ["Rh", "4g", 0, 0.1661, 0], ["Rh", "4i", 0, 0, 0.3619], ["Ga", "2b", 0, 0.5, 0.5], ["Ga", "2d", 0.5, 0, 0.5]], "relaxed_in": "r²SCAN", "starting_structure": "a calculated one from the Alexandria database"}, "values": {"filled_shells": {"Sc 3d": {"electrons_per_atom": 1.8, "centre_eV": -1.61, "lower_mark_eV": -3.7, "upper_mark_eV": -0.2}, "Rh 4d": {"electrons_per_atom": 8.4, "centre_eV": -3.01, "lower_mark_eV": -3.9, "upper_mark_eV": -1.7}, "Ga 4s": {"electrons_per_atom": 1.3, "centre_eV": -6.41, "lower_mark_eV": -7.2, "upper_mark_eV": -3.3}, "Ga 4p": {"electrons_per_atom": 2.9, "centre_eV": -2.01, "lower_mark_eV": -4.0, "upper_mark_eV": -0.7}}, "states_at_the_fermi_level_per_eV_per_atom": 0.93, "mean_states_per_eV_per_atom_in_ranges_from_the_fermi_level": {"−1.5 to 0 eV": 0.71, "−0.3 to 0 eV": 0.85, "0 to 0.3 eV": 0.79, "0 to 1.5 eV": 1.18}, "shares_at_the_fermi_level_percent": {"Sc 3d": 74, "Rh 4d": 4, "Ga 4p": 4, "the rest": 18}, "states_at_the_fermi_level_per_eV_per_atom_of_its_element": {"Sc 3d": 1.03, "Rh 4d": 0.18, "Ga 4s": 0.025, "Ga 4p": 0.33}}, "ground_state": {"method": "r²SCAN", "program": "our DFT code", "energy_above_hull_meV_per_atom": 36, "magnetic_order": "none"}, "notes_on_the_results": {"notes": ["Within 1.5 eV of the Fermi level the density of states, per eV and atom and averaged over about 0.1 eV, is highest (1.91) at +1.05 eV. Within 1.5 eV of the Fermi level it is lowest (0.39) at −1.30 eV."]}, "run_times": {"this_property": ["Our DFT code, r²SCAN single point with density of states (18 atoms, 6×6×6 k-mesh, 11×11×11 k-mesh for the density of states): 74 s on 16 vCPUs (AMD EPYC)."]}}